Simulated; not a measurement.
{"formula": "Ti4IrIn", "space_group": "C2/m", "property": "optical response and colour of a metal", "method": {"name": "r²SCAN", "program": "dft", "known_error": "In our tests on 21 metals, its reflectance near 633 nm missed the measured one by 4 percentage points in the median, but by 19 to 28 in copper, TiN and AuAl₂, and in an earlier test by 38 in VN."}, "notes": ["The spectrum is that of independent particles, without local fields or spin–orbit coupling. The free electrons' damping isn't calculated, but taken as 0.1 eV. The transitions between bands are smeared by 0.1 eV, and their lifetimes, which would smooth peaks and dips, are left out.", "A reflectance is a flat surface's at normal incidence, and the colour is that of its mirror reflection in daylight. They and ε are means over polarisations. The film is free-standing and has that mean ε, and the sunlight is AM1.5G. The sphere is far smaller than the wavelength, and a value for a range is a mean over photon energy. The dip is the lowest clear local minimum from 390 to 750 nm, and its place is only rough.", "The lowest plasmon is taken as the first energy at which ε₁ rises through zero with an ε₂ under 2, or under 5 if that zero is sharp. The strongest peak of energy loss can lie far higher. Over 8 eV ε₁ often grazes zero, so the plasmon can be many eV wide, and another zero could have counted. Its energy hasn't been tested against measurement."], "structure": {"cell": {"a": 10.318, "b": 3.152, "c": 6.515, "beta": 108.24}, "sites": [["Ti", "4i", 0.3296, 0, 0.6826], ["Ti", "4i", 0.339, 0, 0.1487], ["Ir", "2a", 0, 0, 0], ["In", "2c", 0, 0, 0.5]], "relaxed_in": "r²SCAN", "starting_structure": "a calculated one from the Alexandria database"}, "values": {"unscreened_plasma_energy_of_free_electrons_eV": 3.1, "least_unscreened_plasma_energy_over_polarisations_eV": 1.96, "polarisation_of_plasmon_and_onset": "in the direction in which the crystal conducts best", "lowest_plasmon_eV": 15.04, "interband_onset_eV": null, "reflectance_percent": {"450 nm": 51, "550 nm": 55, "633 nm": 58, "650 nm": 58}, "permittivity_at_633_nm": {"ε1": 1.0, "ε2": 26}, "dip_in_reflectance": {"wavelength_nm": 400, "reflectance_percent": 47}, "interband_ε2": {"0.5 eV": 42, "0.75 eV": 41, "1 eV": 43, "1.25 eV": 41, "1.5 eV": 33, "2 eV": 25, "3 eV": 15, "5 eV": 9.7}, "colour_CIELAB": {"L*": 79, "a*": 0, "b*": 4, "C*": 4}, "sunlight_absorbed_by_an_opaque_piece_percent": 42, "daylight_through_a_10_nm_film_percent": 20, "width_of_hyperbolic_range_eV": 0.0, "absorption_of_a_small_sphere_in_water_um2_per_um3": {"400 to 700 nm": 13, "700 to 1350 nm": 3.7}, "mean_interband_ε2_from_800_to_2500_nm": 40}, "ground_state": {"method": "r²SCAN", "program": "dft", "energy_above_hull_meV_per_atom": 66, "magnetic_order": "none"}, "notes_on_the_results": {"notes": ["The free electrons' plasma energy is 3.10 eV (3.9 along b, 3.2 at 8° from c and 2.0 nearly perpendicular to the bc plane). The plasmon is given for light polarised in the direction in which the crystal conducts best. That polarisation's ε₁ first rises through zero at 0.75 eV, but with an ε₂ of 36 that is too damped to count as a plasmon. The lowest zero that is sharp, or has little loss, is the plasmon at 15.04 eV.", "For light polarised in the direction in which the crystal conducts best, the ε₂ of the transitions between bands is already over 1 at 0.3 eV, the lowest energy that is looked at, so no onset is given. A clear window, in which it stays under 1 just above the plasmon, is looked for only where the plasmon lies under 5 eV.", "At 633 nm, by axis, ε is −4.7 + 22i at 9° from c, 2.8 + 31i along b and 5.0 + 25i nearly perpendicular to the bc plane. Depending on the polarisation, the reflectance runs from 55 to 59%, a contrast of 4 points.", "The absorption of a small sphere of it in water has no strong, clear peak between 0.5 and 5 eV, but rises to 56 μm² per μm³ by 5 eV. The sphere's plasmon needs ε₁ near −3.5 and a small ε₂.", "From 1.10 eV to 3.07 eV, ε₁ is negative for one polarisation and positive for another, and that is the widest of several such stretches. But to count as hyperbolic it has to be larger in size than ε₂ in both, and no such range is 0.05 eV wide. Within that stretch it comes nearest at 1.68 eV, where ε is −8.6 + 27i at 3° from c and 8.5 + 29i along b."]}, "run_times": {"this_property": ["r²SCAN single point with independent-particle optics (6 atoms, 768 k-points, 384-point k-mesh for the optics, 96 bands, k·p interpolation between the k-points): 93 s on 4 vCPUs (AMD EPYC)."]}}